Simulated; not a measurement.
{"formula": "Ca3Ir3Zn", "space_group": "Cmcm", "property": "plasma frequency and Fermi velocity", "method": {"name": "r²SCAN", "program": "The DFT code and BoltzTraP2 26.3.1", "known_error": "In our tests on 28 metals, its plasma frequencies missed the measured ones by 13% in the median and were mostly too high, most of all in the magnets Fe and FeSn, at 1.7 and 2.6 times the measured."}, "notes": ["BoltzTraP2 interpolated the bands from 885 irreducible k-points. The sums over the Fermi surface are at 300 K, without spin–orbit coupling. The plasma frequency is Drude's, unscreened. All electrons are taken to have one mean free path λ, which isn't calculated. Correlations that make electrons heavier are left out."], "values": {"plasma_frequency_eV": 2.95, "rms_fermi_velocity_1e5_m_per_s": 3.96, "resistivity_times_mean_free_path_1e-16_ohm_m2": 24.1, "lowest_plasma_frequency_eV": 2.87, "highest_plasma_frequency_eV": 3.09, "resistivity_times_mean_free_path_along_best_axis_1e-16_ohm_m2": 19.3, "resistivity_times_mean_free_path_along_worst_axis_1e-16_ohm_m2": 28.7}, "structure": {"cell": {"a": 4.354, "b": 10.401, "c": 13.251}, "sites": [["Ca", "4c", 0, 0.0132, 0.25], ["Ca", "8f", 0, 0.2763, 0.6069], ["Ir", "4c", 0, 0.321, 0.25], ["Ir", "8f", 0, 0.4343, 0.0868], ["Zn", "4a", 0, 0, 0]], "relaxed_in": "r²SCAN", "starting_structure": "a calculated one from the Alexandria database"}, "ground_state": {"method": "r²SCAN", "program": "dft", "energy_above_hull_meV_per_atom": 22, "magnetic_order": "none"}, "notes_on_the_results": {"notes": ["The plasma frequency is 3.09 eV along a, 2.89 along b and 2.87 along c, with a root mean square of 2.95. On their own k-mesh, these sums have 0.46 states per eV and atom at the Fermi level.", "The resistivity times λ is 19.3 × 10⁻¹⁶ Ω m² along a, 26.4 along c and 28.7 along b, with a harmonic mean of 24.1."]}, "run_times": {"this_property": ["r²SCAN single point with band energies, 7 runs (14 atoms, 180 k-points): from 14 s (bands at 60 k-points) to 46 s (bands at 885 k-points) on 16 vCPUs (AMD EPYC), summing to 4.1 min.", "BoltzTraP2, band interpolation and Boltzmann transport, 4 runs (14 atoms, 8 bands): from 3 s (60 irreducible k-points) to 5 s (885 irreducible k-points) on 4 vCPUs (AMD EPYC), summing to 16 s.", "Together these used 66 vCPU-minutes."]}}